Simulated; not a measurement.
{"formula": "K2GeTeS2", "space_group": "C2/m", "property": "refractive index and optical absorption", "method": {"name": "r²SCAN+rVV10 by independent particles, moved to HSE06's gap, without excitons, local fields, phonons or spin–orbit coupling", "program": "dft", "known_error": "In our tests on 54 crystals with direct gaps over 1.2 eV, it missed the refractive index measured below the gap by 3% on average, while Abbe numbers were about a quarter too high, and absorption near the edge was often only half the measured."}, "notes": ["If p, d or f levels of Te form a band edge, spin–orbit coupling mixes them, which can brighten a weak or forbidden transition, though not one that parity forbids.", "The onsets share the error of HSE06's gap. In our tests on 150 semiconductors to which it gave 1 to 4 eV, HSE06 missed the measured gap by 0.3 eV on average, and was up to about 1 eV too narrow in ionic ones.", "Coordinates of k are in the reciprocal axes of the conventional cell.", "The remaining notes are on the crystal's structure and ground state.", "The gap in r²SCAN+rVV10 is typically 20 to 30% too narrow, by our tests."], "caution": "Some of these results are doubtful; see the notes after them.", "values": {"refractive_index_at_long_wavelengths": 2.13, "electronic_permittivity": 4.52, "refractive_index_at_589_nm": 2.26, "refractive_index_at_589_nm_by_polarisation": {"along b": 2.06, "at 50° from a": 2.19, "at 14° from c": 2.5}, "birefringence_at_long_wavelengths": 0.321, "birefringence_at_589_nm": 0.44, "abbe_number": null, "onset_of_direct_absorption_at_1_per_μm_eV": 2.8, "onset_above_band_gap_eV": 0.62, "onset_of_direct_absorption_at_10_per_μm_eV": 3.45, "direct_absorption_at_589_nm_per_μm": 0, "efficiency_of_an_ideal_solar_cell_0.5_μm_thick_by_direct_absorption_percent": 6.4}, "structure": {"cell": {"a": 13.405, "b": 6.881, "c": 9.85, "beta": 126.06}, "sites": [["K", "4i", 0.0746, 0, 0.3688], ["K", "4i", 0.2727, 0, 0.145], ["Ge", "4i", 0.3795, 0, 0.817], ["Te", "4i", 0.3981, 0, 0.5766], ["S", "4g", 0, 0.2533, 0], ["S", "4i", 0.2018, 0, 0.7738]], "relaxed_in": "r²SCAN+rVV10", "starting_structure": "a calculated one, made by putting other elements into a structure from the Materials Project or the Crystallography Open Database and relaxing it with the learned potential PET-OMat"}, "ground_state": {"method": "r²SCAN+rVV10", "program": "dft", "energy_above_hull_meV_per_atom": 14, "magnetic_order": "none"}, "notes_on_the_results": {"notes": ["Every transition is moved up by 0.61 eV, which makes the least direct gap 2.43 eV, as in HSE06. The band gap in HSE06 is 2.17 eV, and without phonons nothing is absorbed between the two.", "The transition across r²SCAN+rVV10's least direct gap, at a point near k = (0.99, 0, −0.4), is forbidden or nearly so: its Kane energy 2|p|²/m is under 0.01 eV. The first transition at that point whose mean Kane energy is 1 eV or more lies 2.48 eV higher.", "Direct absorption that is under 1 per μm, but can still matter in a thick piece, begins at the least direct gap of 2.43 eV.", "The polarisations' onsets lie close together: their spread, from where one reaches 1 per μm to where all do, is 0.05 eV.", "Up to 9 eV, the mean ε₂, smoothed by 0.1 eV, has peaks of 4.1 at 4.1 eV and 8.4 at 6.9 eV.", "The mean index rises by 0.1343 from 656 to 486 nm, for an Abbe number of 9.4, which doesn't count, since the crystal absorbs at or near those wavelengths.", "Sunlight (AM1.5G) offers 11.1 mA/cm² above the band gap of 2.17 eV, of which a film 500 nm thick on a mirror, with no reflection at its front, absorbs 3.7 by direct transitions. With only the radiative loss of a perfect absorber with that gap, a film's efficiency would be 6.4%.", "Spin–orbit coupling, which is left out, narrows the least direct gap by 0.14 eV, and may move the onsets by as much."]}, "run_times": {"this_property": ["HSE06 single point with band energies (12 atoms, 30 k-points, bands at 5 k-points): 14 s on 16 vCPUs (AMD EPYC).", "r²SCAN+rVV10 single point with independent-particle optics (12 atoms, 48 k-points, 125 bands, k·p interpolation between the k-points): 84 s on 4 vCPUs (Intel Xeon).", "r²SCAN+rVV10 single point with independent-particle optics (12 atoms, 48 k-points, 1 k-point for the optics, 24 empty bands): 49 s on 4 vCPUs (Intel Xeon).", "Together these used 13 vCPU-minutes."]}}